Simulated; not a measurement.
{"formula": "CaZnO2", "space_group": "P3_121", "property": "orbital make-up of the electronic states", "method": {"name": "r²SCAN, with Löwdin's projections of the states", "program": "our DFT code", "known_error": "In our tests on 61 crystals, our DFT code and VASP agreed within 0.05 eV on a centre and 1 point on a share nine times in ten, but another choice of orbitals often changes a share by 10 to 60% of itself, and typically moves a centre by 0.1 eV, or by 0.3 for an early metal's d and 0.7 for a metal's p."}, "notes": ["Our DFT code projects the states on free atoms' orbitals, made orthogonal by Löwdin's method, and our own script averages over energy, so counts and shares are approximate.", "A shell's centre is the mean energy of the middle 80% of its filled states, over all its element's atoms, and its marks are the means around their 10% and 90% points. Its count includes its share of the bonds, so a formally empty shell has one too.", "What a shell has below the lowest energy that is counted, as in the 2s bands of N, O and F, is left out, so its count can be short.", "In our tests against measurement (in arXiv:1505.05245 and arXiv:2007.11150), r²SCAN put the d states of Zn and Cd 1.6 to 3.2 eV too high.", "Energies are from the valence-band top, and states are counted down to −12 eV, or −17 for Zn 3d. A shell may have gaps between its marks, so its centre is a mean and needn't be a level. Weight in a distant band can pull a mark far out, and the centre too.", "The shares of the highest filled and the lowest empty state are means over any states that are degenerate with them. Those within 0.3 eV can differ, since a flatter band nearby can outweigh that state.", "The empty d shell of Ca is projected on for the shares, and not for the counts.", "The d shell of Ca is wide enough to take in part of the neighbours' states, so its weight in the filled states can be too high.", "The remaining notes are on the crystal's structure and ground state.", "The gap in r²SCAN is typically 20 to 30% too narrow, by our tests."], "caution": "Some of these results are doubtful; see the notes after them.", "structure": {"cell": {"a": 5.466, "c": 6.373}, "sites": [["Ca", "3a", 0.355, 0, "1/3"], ["Zn", "3b", 0.395, 0, "5/6"], ["O", "6c", 0.0662, 0.6669, 0.9332]], "relaxed_in": "r²SCAN", "starting_structure": "a calculated one from the Alexandria database"}, "values": {"filled_shells": {"Zn 3d": {"electrons_per_atom": 9.9, "centre_eV": -4.43, "lower_mark_eV": -5.3, "upper_mark_eV": -1.9}, "O 2p": {"electrons_per_atom": 5.4, "centre_eV": -1.83, "lower_mark_eV": -4.9, "upper_mark_eV": -0.3}}, "shares_within_0.3_eV_of_the_valence_band_top_percent": {"O 2p": 78, "Zn 3d": 17, "Ca 3d": 2, "the rest": 3}, "shares_within_0.3_eV_of_the_conduction_band_bottom_percent": {"O 2p": 9, "Zn 3d": 1, "Ca 3d": 1, "the rest": 89}, "shares_of_the_highest_filled_state_percent": {"O 2p": 75, "Zn 3d": 18, "Ca 3d": 5, "the rest": 2}, "shares_of_the_lowest_empty_state_percent": {"O 2p": 7, "Zn 3d": 1, "Ca 3d": 1, "the rest": 91}}, "ground_state": {"method": "r²SCAN", "program": "our DFT code", "energy_above_hull_meV_per_atom": 92, "magnetic_order": "none"}, "notes_on_the_results": {"notes": ["The rest of the states lies in shells that aren't named, such as most elements' outer s, or in no orbital, as between the atoms. At the conduction-band bottom it is so large that the named shells are a poor description. Most metals' empty p shells aren't projected on, so their neighbours' counts and shares take in part of that weight.", "The remaining notes are on the crystal's structure and ground state.", "Another structure of this formula, one built by analogy with a form of SrZnO₂, in space group Pnma, lies 58 meV per atom below the crystal."]}, "run_times": {"this_property": ["Our DFT code, r²SCAN single point with density of states, 2 runs (12 atoms, 144 k-points, 1,296-point k-mesh for the density of states): 17 to 36 s each on 16 vCPUs (AMD EPYC).", "Of these, the runs added for the analysis of the shells (methods run: r²SCAN) used 4.5 vCPU-minutes.", "Of these, the runs added for the analysis of the band edges (methods run: r²SCAN) used 9.6 vCPU-minutes.", "A calculation may also rest on runs that weren't added for it."]}}